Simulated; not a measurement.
{"material": "amorphous SiO₂/largely crystalline HfO₂ with an oxide layer of 50% Lu and 50% Ti", "family": "dipole layers between amorphous silica and largely crystalline hafnia", "design": {"dopant": "Lu", "codopant": "Ti", "share": 50}, "added_cations_1e14_per_cm2": {"Lu": 3.63, "Ti": 3.63}, "method": "Learned potentials made this structure. NEP89 quenched the two films, and PET-MAD relaxed them, and then, with every mass set to 25 u, melted the middle of the stack at 5000 K, held it at 3200 K for 4.5 ps, cooled it to 1400 K in 9 ps and then to 100 K, and relaxed it. r²SCAN in our DFT code at 500 eV (PAW, Γ point, dipole correction) then relaxed it for up to 12 steps, towards 0.12 eV/Å. Atoms tagged 0 stayed where the potentials put them, and those tagged 2 moved as one body. The undoped stacks' and crystalline oxides' values were calculated beforehand in our DFT code, with the same PAW files. A threshold shift is the vacuum step of a blank, which is the same stack with a layer of HfO₂, less this stack's.", "check_against_measurements": {"summary": "This method missed its check against measured shifts twice. At first, against the stack with no layer, only three of La, Al, Y, Mg and Sc had the right sign, where four were asked. The blank was brought in after that, and Ti, Ta, Sr and three lanthanides were tried, the last with Y standing in for them in the melt. Differences between layers were then 0.32 V off (root mean square), where 0.25 was allowed and predicting no change gives 0.44. Against the blank, ten of the 11 shifts were too negative, and two of the three measured as positive weren't reproduced. The most negative shift was about twice the largest reported for it, and for the four new elements with negative measured shifts, differences were no better than predicting none. So the check supports a large change's direction, and not its size. Most measured doses are unknown, and two values are inferred from abstracts. The other elements, and the gap, thickness and energy, are unchecked.", "properties": {"threshold shift": {"bar": "missed, with differences between layers 0.32 V off, where 0.25 was allowed and predicting no change gives 0.44, and two of three measured positive shifts not reproduced", "least_change_taken_as_resolved": "0.75 V"}}}, "limits": "There is no silicon channel, gate metal or fixed charge, and the layer was put at the interface by hand. The potentials have no explicit long-range electrostatics. PET-MAD's energies favour large dipoles more than r²SCAN's do, so it probably exaggerates differences between layers. The slab's free faces can set its gap. The melt's height is fixed by an assumed volume for each oxide, which the added thickness mostly repeats.", "zero_of_the_shifts": "The blank only adds HfO₂ to HfO₂, which should shift nothing, yet its vacuum step lies 0.26 ± 0.05 V from that of the stack with no layer, for an unknown cause. So the zero of these shifts is unsure by about that much, and those from the blank were mostly more negative than the measured ones. This layer's mean shift is negative from the blank and positive from the stack with no layer, so the calculation doesn't show which way it moves a threshold.", "cells": 127, "threshold_shift_V": {"mean": -0.128, "standard_error": 0.069}, "added_thickness_angstrom": {"mean": 2.427, "standard_error": 0.021}, "slab_gap_r2SCAN_plus_HSE06_opening_eV": {"mean": 4.304, "standard_error": 0.046}, "energy_per_cation_from_crystalline_oxide_eV": {"mean": 0.122, "standard_error": 0.029}, "single_cells_shifts_V": [0.57, -0.39, 0.55, 0.2, 0.34, -0.04, 0.12, -0.76, -0.23, -1.2, -1.35, -1.42, -0.79, 0.14, -0.48, -1.79, -0.69, -0.98, 0.76, -0.47, -0.76, 0.66, 0.37, 0.03, 0.57, -0.64, -0.42, 0.02, 0.23, -0.9, 0.06, -0.39, 1.2, 2.02, 0.96, -0.7, -0.41, -0.65, 0.71, 0.04, 1.95, -0.97, -1.48, -0.43, 0.39, 0.53, 0.18, 0.56, -0.01, -0.52, -1.3, 0.45, -0.28, 0.25, -0.37, 0.41, -1.3, -0.25, -0.33, 0.19, -1.1, 0.03, 0.35, -0.1, 0.52, 0.37, 0.26, -0.96, 0.5, -0.67, 0.77, -0.31, -0.58, -0.74, -0.54, 0.26, 0.05, -1.45, -0.06, -0.29, 0.92, -1.2, -0.92, -0.48, -0.37, -0.49, 1.11, 0.06, 0.68, 0.99, 0.39, 0.84, 0.83, 0.19, -0.01, -1.65, -0.23, -1.19, -1.19, -0.73, -1.03, 0.93, 0.96, -0.23, 0.75, -1.51, 1.79, -0.48, -0.26, -0.48, -0.67, 0.39, -0.55, 0.86, 0.3, -0.86, 0.0, 0.89, -0.02, -2.4, -0.07, 1.05, 0.1, 0.09, -0.32, -0.8, -0.23], "report": "Means over 127 cells, each ± its standard error. Learned potentials melted, quenched and relaxed them, and r²SCAN relaxed their middles further.\nLeft out: 1 because the gap was under 0.2 eV.\nThreshold shift from the blank: −0.13 ± 0.07 V. Single cells scatter by 0.78 V, with quartiles of −0.66, −0.07 and +0.39 V.\nThat is a dipole of −0.05 ± 0.03 D for each added cation, counted positive where the hafnia's side is positive.\nFrom the stack with no layer, the shift would be +0.14 ± 0.07 V. The check against measurements didn't settle which zero is better. The two zeros give opposite signs here.\nFormal ionic charges on the same atoms, with no electronic screening, would give −0.36 ± 0.32 V from the blank.\nIn 3 of the cells, HSE06 at fixed atoms moves the shift by +0.01 ± 0.03 V. That isn't included.\nNo measured shift was compared for Lu.\nMeasured with Ti alone, in other stacks: about +0.25 V for 1 nm of its oxide (Maeng et al., Applied Physics Letters 96, 082905, 2010).\nLu: effective coordination number 5.2, with Lu–O bonds of 2.20 Å. Of its oxygens, 43% also bind Si and 53% Hf. Its depths have a standard deviation of 1.9 Å.\nTi: effective coordination number 4.3, with Ti–O bonds of 1.87 Å. Of its oxygens, 33% also bind Si and 54% Hf. Its depths have a standard deviation of 1.9 Å.\nAgainst the stack with no layer, Si–O–Si bridges change by −2.7 ± 0.2 a cell, and oxygens on just one Si by +5.5 ± 0.3. Against the blank, whose HfO₂ itself opens about two bridges, they change by −0.7 ± 0.2 and +1.4 ± 0.3.\nThickness added to the stack with no layer: +2.43 ± 0.02 Å. The melt was held 2.45 Å taller, by an assumed 33.8 Å³ for each added cation with its oxygen, so this thickness mostly repeats an input.\nGap of the whole slab: 4.30 ± 0.05 eV, against 5.09 in the blank. It is r²SCAN's mean of 3.04 eV, plus the 1.27 eV that HSE06 adds in 3 of the cells.\nIn r²SCAN the highest filled state lies 93% on O, with 26% in the two unmelted outer layers. In r²SCAN the lowest empty state lies 74% on Ti, 21% on O, with 1% in the two unmelted outer layers. A state's shares are as our DFT code divides it among the atoms, and another division would give other shares.\nEnergy to take in a cation from Lu₂O₃ (space group 206, relaxed in r²SCAN in VASP) and TiO₂ (space group 136, relaxed in r²SCAN in VASP): +0.12 ± 0.03 eV. It includes what the fast quench leaves in the glass.\nr²SCAN's root mean square force on the melted atoms was 0.18 eV/Å before it relaxed them. The largest force left in a cell has a median of 0.10 eV/Å, and is at most 2.50.", "run_times": ["melt and quench of 2 cells with the learned potential PET-MAD, 64 runs (166 atoms): 2,174 to 5,168 s each on 4 vCPUs (AMD EPYC, Intel Xeon).", "r²SCAN relaxation in our DFT code, 128 runs (166 atoms): 127 to 1,199 s each on 16 vCPUs (AMD EPYC, Intel Xeon).", "HSE06 single point in our DFT code, 3 runs (166 atoms): 508 to 997 s each on 16 vCPUs (AMD EPYC, Intel Xeon)."]}